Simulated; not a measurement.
{"formula": "HfZr3C2Sb2", "space_group": "P3m1", "property": "Mössbauer parameters", "of": {"nucleus": "121Sb"}, "method": {"name": "r²SCAN", "program": "dft", "known_error": "In our tests its isomer shifts missed 16 measured ones by 0.5 mm/s on average, and its quadrupole couplings missed 83 measured ones of various elements, three of them Sb's, by 10% in the median."}, "notes": ["The parameters are for atoms at rest. Velocities are for the γ ray of 37.13 keV. The coupling is eQVzz, for the ground level's tabulated quadrupole moment Q of −543 mb (Stone, IAEA, INDC(NDS)-0833, 2021). A site's number counts its element's sites in the structure's order.", "The isomer shift is against InSb, from the density at the nucleus by a straight line that is fitted to the measured shifts of 16 sites. In our tests that line put InSb itself at +0.47 mm/s, and not at zero. How well it ranks similar crystals hasn't been tested.", "Spin–orbit coupling is left out, which can move the gradients at and beside Hf and Sb. In our tests it moved some heavy elements' by next to nothing, and Bi's in Bi₂Se₃ by over half."], "structure": {"cell": {"a": 3.449, "c": 13.873}, "sites": [["Hf", "1a", 0, 0, 0], ["Zr", "1a", 0, 0, 0.3234], ["Zr", "1b", "1/3", "2/3", 0.4995], ["Zr", "1b", "1/3", "2/3", 0.8262], ["C", "1c", "2/3", "1/3", 0.4113], ["C", "1c", "2/3", "1/3", 0.9166], ["Sb", "1a", 0, 0, 0.6629], ["Sb", "1b", "1/3", "2/3", 0.1603]], "relaxed_in": "r²SCAN", "starting_structure": "a calculated one from the Open Quantum Materials Database"}, "values": {"sites": {"Sb1": {"isomer_shift_mm_per_s": 0.28, "quadrupole_coupling_mm_per_s": 9.21, "Vzz_1e21_V_per_m2": -21.0, "asymmetry": 0, "Vzz_axis": "along c"}, "Sb2": {"isomer_shift_mm_per_s": 0.45, "quadrupole_coupling_mm_per_s": 8.13, "Vzz_1e21_V_per_m2": -18.5, "asymmetry": 0, "Vzz_axis": "along c"}}, "mean_isomer_shift_mm_per_s": 0.36}, "ground_state": {"method": "r²SCAN", "program": "dft", "energy_above_hull_meV_per_atom": 47, "magnetic_order": "none"}, "notes_on_the_results": {"notes": ["By Löwdin's projections, Sb1's valence shell holds 1.59 s and 3.60 p electrons, of which the p orbital along the axis of Vzz holds 1.34 electrons, and the two across it 1.13 each on average; Sb2's valence shell holds 1.57 s and 3.60 p electrons, of which the p orbital along the axis of Vzz holds 1.33 electrons, and the two across it 1.14 each on average. These counts move charge from anions to cations, so they compare only between sites with like neighbours, and to about 0.03 electron. In our tests such counts followed large changes of a gradient, but not always those of about 10%. In a few test crystals an s electron was worth about −19 mm/s of shift, and a p electron +1."]}, "run_times": {"this_property": ["r²SCAN single point with electric field gradients, 2 runs (8 atoms): 18 s (1,620 k-points) and 25 s (3,042 k-points) on 16 vCPUs (AMD EPYC).", "r²SCAN single point (8 atoms, 784 k-points): 32 s on 4 vCPUs (AMD EPYC).", "Together these used 14 vCPU-minutes."]}}